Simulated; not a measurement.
{"formula": "Pr3CBr5", "space_group": "P-1", "property": "orbital make-up of the electronic states", "method": {"name": "r²SCAN+rVV10, with Löwdin's projections of the states", "program": "our DFT code", "known_error": "In our tests on 61 crystals, our DFT code and VASP agreed within 0.05 eV on a centre and 1 point on a share nine times in ten, but another choice of orbitals often changes a share by 10 to 60% of itself, and typically moves a centre by 0.1 eV, or by 0.3 for an early metal's d and 0.7 for a metal's p."}, "notes": ["Our DFT code projects the states on free atoms' orbitals, made orthogonal by Löwdin's method, and our own script averages over energy, so counts and shares are approximate.", "A shell's centre is the mean energy of the middle 80% of its filled states, over all its element's atoms, and its marks are the means around their 10% and 90% points. Its count includes its share of the bonds, so a formally empty shell has one too.", "Energies are from the valence-band top, and states are counted down to −17 eV. A shell may have gaps between its marks, so its centre is a mean and needn't be a level. Weight in a distant band can pull a mark far out, and the centre too.", "The shares of the highest filled and the lowest empty state are means over any states that are degenerate with them. Those within 0.3 eV can differ, since a flatter band nearby can outweigh that state.", "The rest of the states lies in shells that aren't named, such as most elements' outer s, or in no orbital, as between the atoms. Most metals' empty p shells aren't projected on, so their neighbours' counts and shares take in part of that weight.", "The d shell of Pr is wide enough to take in part of the neighbours' states, so its weight in the filled states can be too high.", "These states are calculated without spin–orbit coupling, which would split Br 4p.", "The remaining notes are on the crystal's structure and ground state.", "Pr is calculated as trivalent, with its 4f electrons held in the core, so their moment and levels are left out. Its PAW file is pslibrary's, regenerated with an added f projector that was set by agreement with VASP."], "caution": "The crystal's structure or ground state is in some doubt; see the notes after the results.", "structure": {"cell": {"a": 7.6, "b": 9.065, "c": 9.129, "alpha": 108.37, "beta": 97.8, "gamma": 106.31}, "sites": [["Pr", "2i", 0.0243, 0.2129, 0.4151], ["Pr", "2i", 0.1121, 0.5416, 0.2637], ["Pr", "2i", 0.4003, 0.6598, 0.7061], ["C", "2i", 0.0932, 0.5347, 0.5464], ["Br", "2i", 0.0963, 0.8746, 0.3184], ["Br", "2i", 0.1668, 0.2202, 0.1296], ["Br", "2i", 0.2639, 0.5858, 0.9709], ["Br", "2i", 0.3623, 0.9829, 0.7865], ["Br", "2i", 0.4534, 0.3156, 0.5879]], "relaxed_in": "r²SCAN+rVV10", "starting_structure": "a calculated one from the Materials Project"}, "values": {"filled_shells": {"Pr 5d": {"electrons_per_atom": 1.9, "centre_eV": -3.76, "lower_mark_eV": null, "upper_mark_eV": -0.4}, "C 2p": {"electrons_per_atom": 3.1, "centre_eV": -4.17, "lower_mark_eV": null, "upper_mark_eV": -1.5}, "Br 4p": {"electrons_per_atom": 5.3, "centre_eV": -4.94, "lower_mark_eV": -6.0, "upper_mark_eV": -4.0}}, "shares_within_0.3_eV_of_the_valence_band_top_percent": {"Pr 5d": 93, "Br 4p": 4, "the rest": 3}, "shares_within_0.3_eV_of_the_conduction_band_bottom_percent": {"Pr 5d": 78, "Br 4p": 15, "the rest": 6}, "shares_of_the_highest_filled_state_percent": {"Pr 5d": 94, "Br 4p": 3, "the rest": 3}, "shares_of_the_lowest_empty_state_percent": {"Pr 5d": 77, "Br 4p": 16, "the rest": 6}}, "ground_state": {"method": "r²SCAN+rVV10", "program": "our DFT code", "energy_above_hull_meV_per_atom": 0, "magnetic_order_without_4f_moments": "none"}, "notes_on_the_results": {"notes": ["Part of Pr 5d lies far down, among the s bands, which pull its lower mark down to −8.8 eV, so that isn't given as a value.", "Part of C 2p lies far down, among the s bands, which pull its lower mark down to −8.9 eV, so that isn't given as a value.", "The remaining notes are on the crystal's structure and ground state.", "Learned potentials relaxed some other structures of this formula and put them higher, and DFT didn't calculate them, so one may still be lower.", "At its size, the gap in r²SCAN+rVV10 is typically 20 to 40% too narrow, by our tests, and can be under half the real one."]}, "run_times": {"this_property": ["Our DFT code, r²SCAN+rVV10 single point with density of states (18 atoms, 4×4×4 k-mesh, 392-point k-mesh for the density of states): 1.8 min on 16 vCPUs (AMD EPYC)."]}}